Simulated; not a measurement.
{"material": "amorphous SiO₂/largely crystalline HfO₂ with an oxide layer of 75% Zr and 25% Sn", "family": "dipole layers between amorphous silica and largely crystalline hafnia", "design": {"dopant": "Zr", "codopant": "Sn", "share": 25}, "added_cations_1e14_per_cm2": {"Sn": 1.81, "Zr": 5.44}, "method": "Learned potentials made this structure. NEP89 quenched the two films, and PET-MAD relaxed them, and then, with every mass set to 25 u, melted the middle of the stack at 5000 K, held it at 3200 K for 4.5 ps, cooled it to 1400 K in 9 ps and then to 100 K, and relaxed it. r²SCAN at 500 eV (PAW, Γ point, dipole correction) then relaxed it for up to 12 steps, towards 0.12 eV/Å. Atoms tagged 0 stayed where the potentials put them, and those tagged 2 moved as one body. The undoped stacks' and crystalline oxides' values were calculated beforehand in the DFT code, with the same PAW files. A threshold shift is the vacuum step of a blank, which is the same stack with a layer of HfO₂, less this stack's.", "check_against_measurements": "This method missed its check: for six elements, differences between mean shifts were 0.32 V off, where 0.25 was allowed and predicting no change gives 0.44. That supports a large change's direction, and not its size. The other quantities are unchecked. No measured shift was compared for Sn. No measured shift was compared for Zr.", "limits": "There is no silicon channel, gate metal or fixed charge, and the layer was put at the interface by hand. The potentials have no explicit long-range electrostatics. PET-MAD's energies favour large dipoles more than r²SCAN's do, so it probably exaggerates differences between layers. The slab's free faces can set its gap. The melt's height is fixed by an assumed volume for each oxide, which the added thickness mostly repeats.", "note": "This is one small glass. Its step scatters from glass to glass by 0.6 to 1.2 V, depending on the layer, so only the mean of many is a prediction. A state's shares are as the DFT code divides it among the atoms, and another division would give other shares.", "zero_of_the_shifts": "The blank only adds HfO₂ to HfO₂, which should shift nothing, yet its vacuum step lies 0.26 ± 0.05 V from that of the stack with no layer, for an unknown cause. So the zero of these shifts is unsure by about that much, and those from the blank were mostly more negative than the measured ones. This layer's mean shift is negative from the blank and positive from the stack with no layer, so the calculation doesn't show which way it moves a threshold.", "threshold_shift_of_all_cells_V": {"mean": -0.15, "standard_error": 0.069, "cells": 124, "mean_from_the_stack_with_no_layer": 0.107}, "r2SCAN": {"vacuum_step_hafnia_less_silica_eV": -1.436, "slab_gap_eV": 3.566, "highest_filled_state_shares": {"O": 0.95, "Si": 0.0, "Hf": 0.05, "Zr": 0.0, "Sn": 0.0}, "lowest_empty_state_shares": {"O": 0.58, "Si": 0.02, "Hf": 0.04, "Zr": 0.05, "Sn": 0.31}, "threshold_shift_V": -0.341, "largest_force_left_eV_per_angstrom": 0.058, "dopants": {"Sn": {"effective_coordination_number": 5.34, "oxygen_bond_angstrom": 2.052, "share_of_its_oxygens_on_Si": 0.33, "share_of_its_oxygens_on_Hf": 0.56}, "Zr": {"effective_coordination_number": 4.77, "oxygen_bond_angstrom": 2.04, "share_of_its_oxygens_on_Si": 0.44, "share_of_its_oxygens_on_Hf": 0.48}}, "Si_O_Si_bridges": 40, "oxygens_on_one_Si": 16, "O_O_bonds": 0}, "structure_from_the_learned_potentials": {"cell_angstrom": [10.5, 10.5, 30.0], "elements": "O O Si O Si Si Si O O O O Si O O O O O O O Si O Si O Si O Si Si O O Si O Si O O O O O Si O O Si O Si Si O O Si O O O O Si Si O O O Si O Si O O O O O O O O Si O Si Si O O O O O Hf O O Hf Hf Hf O O Hf O O O O O Hf O O Hf Hf Hf Hf O O O O O Hf O Hf O O O Hf O O O O O O O Hf Hf Hf Hf Hf O Hf Hf O O O O O O Hf O O Hf O O O Hf O O Hf O O O O O O Zr O O Zr O O Sn O O Sn O O O O Zr O Zr O Zr O Zr", "tags": "101011100100100101101010100100100100001110111010000001001110011101100010112121111111211222211212121111211221211222221111112121111111211112211111111111111111111111111111", "positions_angstrom": [[5.542, 2.606, 11.808], [4.858, 1.587, 7.892], [4.985, 6.833, 9.76], [4.294, 5.002, 6.97], [8.455, 4.024, 10.19], [7.526, 7.712, 14.017], [1.546, 2.577, 13.169], [9.667, 4.363, 6.375], [8.791, 8.791, 8.518], [9.94, 4.636, 10.399], [9.619, 6.216, 8.038], [8.195, 3.984, 6.995], [3.364, 9.181, 15.242], [8.882, 0.385, 5.423], [7.023, 5.058, 6.639], [7.384, 4.947, 10.964], [2.601, 3.229, 6.159], [7.217, 3.94, 16.351], [4.304, 5.916, 10.932], [2.325, 1.642, 6.26], [1.056, 1.039, 12.82], [7.65, 1.052, 6.269], [0.72, 3.7, 12.358], [9.894, 7.629, 8.774], [4.546, 0.3, 12.637], [5.708, 5.776, 7.227], [1.197, 8.036, 6.499], [0.125, 8.972, 12.543], [0.794, 8.129, 8.096], [0.125, 5.529, 6.944], [9.012, 0.592, 12.638], [8.999, 10.402, 8.524], [2.305, 1.253, 7.863], [1.058, 7.879, 15.443], [0.942, 1.291, 5.517], [7.701, 0.554, 7.821], [5.988, 5.991, 8.815], [3.509, 1.893, 8.769], [6.964, 0.188, 11.156], [9.207, 2.372, 15.928], [3.0, 6.299, 11.846], [0.524, 9.231, 5.646], [4.2, 1.741, 11.843], [0.428, 5.083, 11.594], [3.702, 6.494, 18.532], [8.339, 3.732, 8.592], [10.401, 10.472, 13.172], [3.242, 3.494, 8.779], [4.696, 9.592, 7.335], [5.389, 7.23, 6.565], [7.774, 2.646, 6.216], [4.857, 0.524, 6.634], [4.173, 8.086, 7.243], [5.74, 8.053, 10.472], [3.883, 7.493, 8.737], [3.593, 0.827, 5.65], [8.542, 3.758, 15.37], [3.679, 1.378, 10.308], [9.749, 7.697, 11.986], [1.544, 5.079, 7.604], [6.196, 0.616, 5.736], [8.269, 2.594, 11.014], [1.734, 5.818, 10.934], [9.925, 7.575, 10.389], [0.556, 6.672, 5.878], [9.292, 0.421, 10.014], [5.313, 9.759, 16.994], [10.387, 0.167, 6.003], [2.803, 8.039, 6.382], [2.924, 4.26, 7.374], [8.364, 0.995, 11.208], [10.269, 0.291, 7.614], [5.058, 2.793, 21.369], [8.656, 0.953, 21.746], [6.131, 4.521, 22.753], [4.792, 1.758, 15.346], [1.856, 6.267, 23.73], [5.075, 6.279, 21.132], [2.348, 1.068, 16.232], [1.853, 6.122, 19.522], [9.958, 6.713, 16.601], [5.996, 10.251, 18.958], [5.31, 1.63, 18.232], [8.565, 8.073, 21.782], [9.542, 1.018, 23.508], [9.069, 2.942, 18.758], [0.604, 4.334, 19.928], [6.13, 1.02, 22.76], [8.328, 2.768, 23.854], [3.186, 8.019, 23.691], [7.019, 6.273, 22.135], [0.552, 1.355, 20.013], [8.838, 6.066, 18.129], [1.857, 9.764, 23.733], [3.906, 8.002, 21.757], [7.02, 2.769, 22.135], [1.936, 2.819, 19.89], [8.326, 6.262, 23.85], [8.545, 8.2, 15.179], [10.356, 6.665, 20.126], [10.259, 9.548, 19.835], [5.134, 4.498, 13.878], [9.543, 4.519, 23.495], [2.42, 9.242, 17.94], [7.067, 2.774, 18.147], [3.182, 1.016, 23.681], [0.105, 2.76, 22.791], [7.001, 6.227, 14.258], [7.02, 9.77, 22.138], [8.507, 4.464, 21.645], [2.689, 6.243, 21.902], [8.325, 9.764, 23.861], [0.104, 6.266, 22.794], [0.104, 9.764, 22.803], [6.129, 8.02, 22.762], [0.817, 4.514, 24.568], [4.098, 4.523, 21.867], [4.118, 1.063, 21.852], [8.782, 10.095, 16.27], [9.163, 4.842, 19.669], [3.887, 2.316, 17.001], [3.195, 4.483, 20.011], [9.542, 8.019, 23.503], [8.983, 7.95, 19.58], [3.184, 4.52, 23.68], [2.458, 8.046, 20.245], [3.136, 1.014, 19.892], [2.662, 9.856, 21.854], [7.178, 1.885, 20.105], [7.228, 0.203, 15.234], [5.703, 6.149, 19.02], [5.143, 9.918, 21.039], [0.816, 1.019, 24.577], [9.075, 0.89, 19.723], [2.023, 2.997, 17.843], [5.386, 8.323, 19.038], [4.646, 4.096, 17.003], [1.856, 2.765, 23.728], [0.815, 8.013, 24.575], [7.622, 9.672, 20.072], [1.755, 9.926, 19.823], [5.985, 6.717, 17.141], [9.226, 8.52, 17.556], [2.617, 2.746, 21.876], [3.07, 2.559, 12.648], [2.618, 5.689, 13.318], [7.46, 6.575, 20.158], [5.561, 5.27, 15.621], [1.324, 2.912, 14.73], [6.711, 4.386, 19.182], [5.31, 10.444, 15.04], [0.047, 0.39, 17.221], [3.277, 7.878, 12.358], [1.541, 9.764, 16.18], [8.208, 7.928, 12.504], [10.398, 10.344, 14.813], [2.709, 7.434, 14.306], [1.043, 6.299, 17.709], [7.816, 0.548, 17.949], [10.258, 6.255, 12.554], [8.036, 3.577, 13.852], [0.66, 2.282, 16.479], [9.582, 4.993, 15.631], [5.772, 9.355, 11.886], [6.177, 8.712, 13.776], [6.571, 4.089, 12.628], [3.994, 6.696, 15.631], [4.168, 8.01, 17.259]]}, "structure_after_r2SCAN": {"cell_angstrom": [10.5, 10.5, 30.0], "elements": "O O Si O Si Si Si O O O O Si O O O O O O O Si O Si O Si O Si Si O O Si O Si O O O O O Si O O Si O Si Si O O Si O O O O Si Si O O O Si O Si O O O O O O O O Si O Si Si O O O O O Hf O O Hf Hf Hf O O Hf O O O O O Hf O O Hf Hf Hf Hf O O O O O Hf O Hf O O O Hf O O O O O O O Hf Hf Hf Hf Hf O Hf Hf O O O O O O Hf O O Hf O O O Hf O O Hf O O O O O O Zr O O Zr O O Sn O O Sn O O O O Zr O Zr O Zr O Zr", "tags": "101011100100100101101010100100100100001110111010000001001110011101100010112121111111211222211212121111211221211222221111112121111111211112211111111111111111111111111111", "positions_angstrom": [[5.583, 2.613, 11.724], [4.858, 1.587, 7.892], [4.996, 6.84, 9.746], [4.294, 5.002, 6.97], [8.48, 4.06, 10.17], [7.554, 7.743, 13.922], [1.597, 2.606, 13.082], [9.667, 4.363, 6.375], [8.791, 8.791, 8.518], [9.956, 4.682, 10.363], [9.619, 6.216, 8.038], [8.195, 3.984, 6.995], [3.396, 9.237, 15.121], [8.882, 0.385, 5.423], [7.023, 5.058, 6.639], [7.409, 5.0, 10.92], [2.601, 3.229, 6.159], [7.276, 3.979, 16.22], [4.336, 5.92, 10.916], [2.325, 1.642, 6.26], [1.115, 1.069, 12.719], [7.65, 1.052, 6.269], [0.782, 3.717, 12.253], [9.894, 7.629, 8.774], [4.595, 0.326, 12.607], [5.708, 5.776, 7.227], [1.197, 8.036, 6.499], [0.176, 9.005, 12.477], [0.794, 8.129, 8.096], [0.125, 5.529, 6.944], [9.058, 0.63, 12.598], [8.999, 10.402, 8.524], [2.305, 1.253, 7.863], [1.088, 7.939, 15.328], [0.942, 1.291, 5.517], [7.701, 0.554, 7.821], [5.988, 5.991, 8.815], [3.509, 1.893, 8.769], [6.999, 0.228, 11.116], [9.239, 2.369, 15.798], [3.017, 6.328, 11.789], [0.524, 9.231, 5.646], [4.241, 1.754, 11.802], [0.465, 5.119, 11.541], [3.738, 6.57, 18.404], [8.339, 3.732, 8.592], [10.46, 10.509, 13.088], [3.242, 3.494, 8.779], [4.696, 9.592, 7.335], [5.389, 7.23, 6.565], [7.774, 2.646, 6.216], [4.857, 0.524, 6.634], [4.173, 8.086, 7.243], [5.777, 8.062, 10.423], [3.883, 7.493, 8.737], [3.593, 0.827, 5.65], [8.6, 3.773, 15.251], [3.691, 1.352, 10.293], [9.798, 7.722, 11.955], [1.544, 5.079, 7.604], [6.196, 0.616, 5.736], [8.299, 2.638, 11.001], [1.762, 5.853, 10.866], [9.97, 7.578, 10.371], [0.556, 6.672, 5.878], [9.322, 0.453, 9.994], [5.352, 9.827, 16.857], [10.387, 0.167, 6.003], [2.803, 8.039, 6.382], [2.924, 4.26, 7.374], [8.396, 1.038, 11.18], [10.269, 0.291, 7.614], [5.102, 2.86, 21.208], [8.7, 1.018, 21.587], [6.168, 4.59, 22.594], [4.832, 1.826, 15.233], [1.893, 6.336, 23.57], [5.116, 6.347, 20.982], [2.381, 1.119, 16.12], [1.896, 6.185, 19.373], [10.008, 6.748, 16.457], [6.035, 10.315, 18.812], [5.359, 1.688, 18.083], [8.6, 8.139, 21.625], [9.578, 1.087, 23.348], [9.113, 2.987, 18.609], [0.641, 4.395, 19.783], [6.166, 1.089, 22.601], [8.364, 2.837, 23.695], [3.223, 8.088, 23.532], [7.056, 6.342, 21.975], [0.599, 1.414, 19.893], [8.883, 6.121, 17.974], [1.893, 9.833, 23.574], [3.939, 8.07, 21.602], [7.057, 2.838, 21.976], [1.968, 2.89, 19.753], [8.362, 6.332, 23.691], [8.574, 8.255, 15.065], [10.396, 6.726, 19.973], [10.298, 9.608, 19.684], [5.161, 4.541, 13.789], [9.58, 4.588, 23.336], [2.466, 9.285, 17.817], [7.103, 2.832, 18.016], [3.219, 1.086, 23.522], [0.142, 2.83, 22.632], [7.064, 6.248, 14.165], [7.057, 9.84, 21.979], [8.54, 4.53, 21.486], [2.731, 6.307, 21.745], [8.362, 9.834, 23.701], [0.141, 6.335, 22.635], [0.14, 9.833, 22.644], [6.166, 8.089, 22.602], [0.853, 4.583, 24.408], [4.138, 4.588, 21.718], [4.161, 1.136, 21.699], [8.825, 10.157, 16.144], [9.2, 4.902, 19.516], [3.927, 2.382, 16.882], [3.247, 4.542, 19.86], [9.578, 8.088, 23.344], [9.027, 8.014, 19.423], [3.221, 4.589, 23.52], [2.48, 8.114, 20.108], [3.182, 1.082, 19.724], [2.7, 9.931, 21.698], [7.208, 1.921, 19.953], [7.269, 0.246, 15.084], [5.734, 6.188, 18.887], [5.181, 9.981, 20.884], [0.853, 1.088, 24.417], [9.129, 0.943, 19.571], [2.071, 3.067, 17.713], [5.437, 8.379, 18.889], [4.729, 4.148, 16.92], [1.892, 2.835, 23.568], [0.852, 8.082, 24.416], [7.661, 9.729, 19.921], [1.791, 9.998, 19.691], [6.042, 6.771, 17.024], [9.309, 8.573, 17.412], [2.668, 2.813, 21.723], [3.131, 2.593, 12.601], [2.635, 5.732, 13.262], [7.498, 6.64, 20.002], [5.617, 5.323, 15.519], [1.357, 2.959, 14.632], [6.785, 4.445, 19.053], [5.354, 10.515, 14.911], [0.093, 0.445, 17.127], [3.293, 7.911, 12.27], [1.581, 9.816, 16.08], [8.248, 7.962, 12.424], [10.46, 10.39, 14.723], [2.744, 7.485, 14.22], [1.083, 6.34, 17.563], [7.851, 0.594, 17.805], [10.307, 6.281, 12.529], [8.097, 3.6, 13.733], [0.691, 2.333, 16.378], [9.652, 4.993, 15.524], [5.809, 9.379, 11.812], [6.194, 8.716, 13.689], [6.597, 4.11, 12.551], [4.058, 6.752, 15.51], [4.224, 8.074, 17.135]]}, "run_times": ["melt and quench of 2 cells with the learned potential PET-MAD, 64 runs (168 atoms): 4,384 to 7,392 s each on 4 vCPUs (AMD EPYC).", "r²SCAN relaxation, 128 runs (168 atoms): 112 to 1,447 s each on 16 vCPUs (AMD EPYC, Intel Xeon).", "HSE06 single point, 4 runs (168 atoms): 461 to 690 s each on 16 vCPUs (AMD EPYC, Intel Xeon)."]}